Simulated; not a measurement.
{"formula": "CrB", "space_group": "I4_1/amd", "property": "surface energy and work function", "of": {"face": "(1 0 1)", "termination": "Cr, with B at 0.41 Å and Cr at 0.71 Å beneath it as cut"}, "method": {"name": "r²SCAN on a slab", "program": "dft", "known_error": "In our r²SCAN tests on four faces of Fe and Ni, work functions were 0.25 to 1.0 eV too low, and Fe's mean surface energy matched measurement; other magnets' are untested."}, "notes": ["The surface stress is rough: in our test on one face of a metal, it went from 0.8 to 1.9 N/m with the mesh and the thickness.", "The moments are sizes, for each element's outermost atoms, however deep those lie. Each is within a sphere whose radius is about 0.4 of its atom's shortest bond, so a change in that bond at the face changes the value by that alone.", "The cut breaks 47.7 Cr–Cr (2.63 to 2.91 Å), 43.4 Cr–B (2.15 to 2.19 Å) and 4.3 B–B (1.77 Å) bonds per nm², for the two new faces together.", "The slab is bare and stoichiometric. A learned potential (PET-OMat) chose its cut and starting positions, from which r²SCAN relaxed it. A reconstruction may have been missed, and no other thickness was tried."], "caution": "Some of these results are doubtful; see the notes after them.", "structure": {"origin_choice": 2, "cell": {"a": 2.907, "c": 15.594}, "sites": [["Cr", "8e", 0, 0.25, 0.0724], ["B", "8e", 0, 0.25, 0.2174]], "relaxed_in": "r²SCAN", "starting_structure": "a calculated one from the Materials Project", "slab": {"atoms": 64, "thickness_A": 11.4, "surface_cell": {"a": 5.81, "b": 8.06, "gamma": 100.4}}}, "values": {"surface_energy_J_per_m2": 3.75, "work_function_eV": 4.01, "tensile_surface_stress_averaged_over_directions_N_per_m": 0.5, "outer_atoms_move_out_from_slab_middle_A": {"Cr": -0.06}, "moment_within_spheres_of_topmost_atoms_μB": {"Cr": 2.5}, "their_moment_within_spheres_in_the_crystal_μB": {"Cr": 0.45}}, "measured": ["Measured on CrB (Cmcm): work function 3.03 eV (298 K)."], "ground_state": {"method": "r²SCAN", "program": "dft", "energy_above_hull_meV_per_atom": 0, "magnetic_order": "antiferromagnetic", "kind_of_order_is_decided_in_this_method": false}, "notes_on_the_results": {"notes": ["The slab was started in the crystal's magnetic order, and no other was tried, but the spins of some Cr atoms near a face turned over.", "The remaining notes are on the crystal's structure and ground state.", "The magnetic order is undecided, since the lowest states are too close to rank with confidence. DFT often gives a metal weak moments that the real one lacks, so this one's may not be real."]}, "run_times": {"this_property": ["The learned potential PET-OMat, screening and relaxations of candidate slabs, 4 runs: from 38 s (at most 96 atoms, 1 face) to 2.3 min (at most 96 atoms, 10 faces) on 16 vCPUs, summing to 4.5 min.", "r²SCAN relaxation in a fixed cell, 3 runs (spin-polarised, cell with vacuum): from 7.2 min (32 atoms, 81 k-points, 5 steps) to 44 min (64 atoms, 35 k-points, 5 steps) on 16 vCPUs, summing to 75 min.", "r²SCAN single point (48 atoms, 98 k-points, spin-polarised, cell with vacuum): 15 min on 32 vCPUs (Intel Xeon).", "r²SCAN single point, 5 runs (spin-polarised): from 57 s (16 atoms, 1,764 k-points) to 17 min (64 atoms, 70 k-points, cell with vacuum) on 16 vCPUs (AMD EPYC), summing to 25 min.", "Together these used 36 vCPU-hours.", "These runs were for 3 cuts of its faces together."]}}